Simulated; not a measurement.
{"formula": "Sc3Co7B2", "space_group": "R-3m", "property": "plasma frequency and Fermi velocity", "method": {"name": "r²SCAN", "program": "The DFT code and BoltzTraP2 26.3.1", "known_error": "In our tests on 28 metals, its plasma frequencies missed the measured ones by 13% in the median and were mostly too high, most of all in the magnets Fe and FeSn, at 1.7 and 2.6 times the measured."}, "notes": ["BoltzTraP2 interpolated the bands from 1740 irreducible k-points. The sums over the Fermi surface are at 300 K, without spin–orbit coupling. The plasma frequency is Drude's, unscreened. All electrons are taken to have one mean free path λ, which isn't calculated. Correlations that make electrons heavier are left out.", "These are the figures of the magnetic order that is given, and can change much with that order.", "The remaining notes are on the crystal's structure and ground state.", "r²SCAN puts the magnetic metals Cr, Fe and Co too low in energy beside many of their compounds, so one that has been made can seem unstable, most of all where that element is among its competing phases.", "r²SCAN can give a metal moments that are too large, or that the real one lacks, and can choose the wrong order."], "structure": {"cell": {"a": 4.901, "c": 20.701}, "sites": [["Sc", "3a", 0, 0, 0], ["Sc", "6c", 0, 0, 0.1441], ["Co", "3b", 0, 0, 0.5], ["Co", "18h", 0.1668, 0.8332, 0.2621], ["B", "6c", 0, 0, 0.332]], "relaxed_in": "r²SCAN", "starting_structure": "a calculated one from the Alexandria database"}, "values": {"plasma_frequency_eV": 1.66, "rms_fermi_velocity_1e5_m_per_s": 1.68, "resistivity_times_mean_free_path_1e-16_ohm_m2": 33.4, "lowest_plasma_frequency_eV": 1.58, "highest_plasma_frequency_eV": 1.8, "resistivity_times_mean_free_path_along_best_axis_1e-16_ohm_m2": 30.7, "resistivity_times_mean_free_path_along_worst_axis_1e-16_ohm_m2": 35.0}, "ground_state": {"method": "r²SCAN", "program": "dft", "energy_above_hull_meV_per_atom": 30, "magnetic_order": "antiferromagnetic"}, "notes_on_the_results": {"notes": ["The plasma frequency is 1.58 eV in the ab plane and 1.80 along c, with a root mean square of 1.66. On their own k-mesh, these sums have 0.44 states per eV and atom at the Fermi level.", "The resistivity times λ is 35.0 × 10⁻¹⁶ Ω m² in the ab plane and 30.7 along c, with a harmonic mean of 33.4."]}, "run_times": {"this_property": ["r²SCAN single point with band energies, 21 runs (24 atoms, 392 k-points, spin-polarised): from 51 s (bands at 42 k-points) to 2.2 min (bands at 248 k-points) on 16 vCPUs (AMD EPYC), summing to 31 min.", "BoltzTraP2, band interpolation and Boltzmann transport, 5 runs (24 atoms, 32 bands): from 7 s (42 irreducible k-points) to 26 s (1,740 irreducible k-points) on 4 vCPUs (AMD EPYC), summing to 56 s.", "Together these used 8.5 vCPU-hours."]}}